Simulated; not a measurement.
{"formula": "SrCu2S2", "space_group": "I4_1/amd", "property": "electric field gradients and quadrupole couplings", "method": {"name": "r²SCAN", "program": "dft", "known_error": "In our tests on 74 crystals, 83 quadrupole couplings of various elements lay typically 10% from the measured ones, and within 25% four times in five, though small ones can be far off."}, "notes": ["The gradients are for atoms at rest. Vzz is the tensor's principal value of largest size. A coupling is the size of eQVzz/h, for the isotope's tabulated quadrupole moment Q (Stone, IAEA, INDC(NDS)-0833, 2021).", "The remaining notes are on the crystal's structure and ground state.", "r²SCAN puts Cu's and Ag's filled d levels too high, so such a compound's gap is typically 0.6 to 1.1 eV too narrow, and can close."], "caution": "The crystal's structure or ground state is in some doubt; see the notes after the results.", "values": {"sites": {"Sr": {"Vzz_1e21_V_per_m2": 0.43, "asymmetry": 0.0, "isotope": "87Sr", "quadrupole_coupling_size_MHz": 3.15, "highest_NQR_line_MHz": 0.524}, "Cu": {"Vzz_1e21_V_per_m2": -10.5, "asymmetry": 0.12, "Vzz_axis": "towards a neighbouring S", "isotope": "63Cu", "quadrupole_coupling_size_MHz": 55.9, "highest_NQR_line_MHz": 28.0}, "S": {"Vzz_1e21_V_per_m2": -3.73, "asymmetry": 0.04, "isotope": "33S", "quadrupole_coupling_size_MHz": 6.26, "highest_NQR_line_MHz": 3.13}}}, "structure": {"origin_choice": 2, "cell": {"a": 6.073, "c": 11.984}, "sites": [["Sr", "4a", 0, 0.75, 0.125], ["Cu", "8d", 0, 0, 0.5], ["S", "8e", 0, 0.25, 0.1238]], "relaxed_in": "r²SCAN", "starting_structure": "a calculated one, made by putting other elements into a structure from the Materials Project or the Crystallography Open Database and relaxing it with the learned potential PET-OMat"}, "ground_state": {"method": "r²SCAN", "program": "dft", "energy_above_hull_meV_per_atom": 42, "magnetic_order": "none"}, "notes_on_the_results": {"notes": ["Among the atoms of Cu, Vzz lies along 4 different directions.", "By Löwdin's projections, Cu's d orbitals hold 9.79 electrons, and dxy + dx²−y² − (dxz + dyz)/2 − dz² is +0.15, with z along the axis of Vzz. These counts move charge from anions to cations, so they compare only between sites with like neighbours, and to about 0.03 electron. A positive imbalance makes Vzz more positive, but uneven p orbitals, which aren't counted, often outweigh it.", "The remaining notes are on the crystal's structure and ground state.", "Another structure of this formula, one built by analogy in space group Pnma, lies 30 meV per atom below the crystal."]}, "run_times": {"this_property": ["r²SCAN single point with electric field gradients (10 atoms, 200 k-points): 9 s on 4 vCPUs (AMD EPYC).", "r²SCAN single point (10 atoms, 200 k-points): 12 s on 4 vCPUs (AMD EPYC).", "Together these used 84 vCPU-seconds."]}}